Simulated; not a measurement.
{"formula": "SrLaCuTe2Se", "space_group": "Cmcm", "property": "effective masses", "method": {"name": "r²SCAN+rVV10 without spin–orbit coupling or phonons, as the bare bands' conductivity masses, averaged over each edge's carriers at 300 K", "program": "The DFT code and BoltzTraP2 26.3.1", "known_error": "In our tests against HSE06 with spin–orbit coupling, r²SCAN's mean masses were 8% off for the electrons of 12 semiconductors and 13% off for the holes of nine, which were mostly too light."}, "notes": ["A carrier's mass is the harmonic mean over directions.", "The distance to the next band is the least at one k-point, among the states within 0.1 eV of the edge.", "Spin–orbit coupling on its heavy atoms can change the masses markedly.", "Coordinates of k are in the reciprocal axes of the conventional cell.", "The remaining notes are on the crystal's structure and ground state.", "r²SCAN+rVV10 puts Cu's and Ag's filled d levels too high, so such a compound's gap is typically 0.6 to 1.1 eV too narrow, and can close.", "With spin–orbit coupling a gap in r²SCAN+rVV10 is usually too narrow, so it needn't be nearer the real one than the gap without."], "values": {"electron_mass_mₑ": 0.61, "electron_masses_by_direction_mₑ": {"along a": 0.37, "along b": 0.82, "along c": 0.96}, "electron_density_of_states_mass_mₑ": 0.67, "effective_density_of_conduction_states_at_300_K_per_cm3": 1.4e+19, "conduction_bottom_at": "zone-boundary point k = (0, 1, 0)", "distance_to_the_next_conduction_band_eV": 0.33, "hole_mass_mₑ": 0.92, "hole_masses_by_direction_mₑ": {"along a": 0.76, "along c": 0.99, "along b": 1.1}, "hole_density_of_states_mass_mₑ": 1.0, "effective_density_of_valence_states_at_300_K_per_cm3": 2.5e+19, "valence_top_at": "Γ", "distance_to_the_next_valence_band_eV": 0.0}, "structure": {"cell": {"a": 4.362, "b": 14.297, "c": 11.221}, "sites": [["Sr", "4c", 0, 0.2703, 0.25], ["La", "4a", 0, 0, 0], ["Cu", "4c", 0, 0.5283, 0.25], ["Te", "8f", 0, 0.3499, 0.5748], ["Se", "4c", 0, 0.9298, 0.25]], "relaxed_in": "r²SCAN+rVV10", "starting_structure": "a calculated one from the Open Quantum Materials Database"}, "ground_state": {"method": "r²SCAN+rVV10", "program": "dft", "energy_above_hull_meV_per_atom": 51, "magnetic_order": "none"}, "run_times": {"this_property": ["r²SCAN+rVV10 single point with band energies, 6 runs (12 atoms, 24 k-points): from 10 s (bands at 40 k-points) to 25 s (bands at 320 k-points) on 16 vCPUs (AMD EPYC), summing to 1.8 min.", "BoltzTraP2, band interpolation and Boltzmann transport (12 atoms, 6 bands, 335 irreducible k-points): 16 s on 4 vCPUs (AMD EPYC).", "Together these used 30 vCPU-minutes."]}}